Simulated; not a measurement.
{"material": "amorphous SiO₂/largely crystalline HfO₂ with an oxide layer of 75% Sr and 25% Ga", "family": "dipole layers between amorphous silica and largely crystalline hafnia", "design": {"dopant": "Sr", "codopant": "Ga", "share": 25}, "added_cations_1e14_per_cm2": {"Ga": 1.81, "Sr": 5.44}, "method": "Learned potentials made this structure. NEP89 quenched the two films, and PET-MAD relaxed them, and then, with every mass set to 25 u, melted the middle of the stack at 5000 K, held it at 3200 K for 4.5 ps, cooled it to 1400 K in 9 ps and then to 100 K, and relaxed it. r²SCAN at 500 eV (PAW, Γ point, dipole correction) then relaxed it for up to 12 steps, towards 0.12 eV/Å. Atoms tagged 0 stayed where the potentials put them, and those tagged 2 moved as one body. The undoped stacks' and crystalline oxides' values were calculated beforehand in the DFT code, with the same PAW files. A threshold shift is the vacuum step of a blank, which is the same stack with a layer of HfO₂, less this stack's.", "check_against_measurements": "This method missed its check: for six elements, differences between mean shifts were 0.32 V off, where 0.25 was allowed and predicting no change gives 0.44. That supports a large change's direction, and not its size. The other quantities are unchecked. No measured shift was compared for Ga. Measured with Sr alone, in other stacks: the most negative of five caps of unknown dose (Kirsch et al., Applied Physics Letters, 2008), whose shifts were 0.25 to 0.6 V in size (Sivasubramani et al., VLSI Symposium 2007).", "limits": "There is no silicon channel, gate metal or fixed charge, and the layer was put at the interface by hand. The potentials have no explicit long-range electrostatics. PET-MAD's energies favour large dipoles more than r²SCAN's do, so it probably exaggerates differences between layers. The slab's free faces can set its gap. The melt's height is fixed by an assumed volume for each oxide, which the added thickness mostly repeats.", "note": "This is one small glass. Its step scatters from glass to glass by 0.6 to 1.2 V, depending on the layer, so only the mean of many is a prediction. A state's shares are as the DFT code divides it among the atoms, and another division would give other shares.", "zero_of_the_shifts": "The blank only adds HfO₂ to HfO₂, which should shift nothing, yet its vacuum step lies 0.26 ± 0.05 V from that of the stack with no layer, for an unknown cause. So the zero of these shifts is unsure by about that much, and those from the blank were mostly more negative than the measured ones.", "threshold_shift_of_all_cells_V": {"mean": -0.777, "standard_error": 0.074, "cells": 128, "mean_from_the_stack_with_no_layer": -0.512}, "r2SCAN": {"vacuum_step_hafnia_less_silica_eV": 0.66, "slab_gap_eV": 3.401, "highest_filled_state_shares": {"O": 0.95, "Si": 0.0, "Hf": 0.04, "Sr": 0.0, "Ga": 0.01}, "lowest_empty_state_shares": {"O": 0.69, "Si": 0.23, "Hf": 0.01, "Sr": 0.07, "Ga": 0.01}, "threshold_shift_V": -2.3, "largest_force_left_eV_per_angstrom": 0.108, "dopants": {"Ga": {"effective_coordination_number": 3.85, "oxygen_bond_angstrom": 1.86, "share_of_its_oxygens_on_Si": 0.0, "share_of_its_oxygens_on_Hf": 0.71}, "Sr": {"effective_coordination_number": 4.53, "oxygen_bond_angstrom": 2.456, "share_of_its_oxygens_on_Si": 0.44, "share_of_its_oxygens_on_Hf": 0.68}}, "Si_O_Si_bridges": 44, "oxygens_on_one_Si": 8, "O_O_bonds": 0}, "HSE06_on_that_structure": {"vacuum_step_hafnia_less_silica_eV": 0.614, "slab_gap_eV": 4.404}, "structure_from_the_learned_potentials": {"cell_angstrom": [10.5, 10.5, 29.0], "elements": "O O Si O Si O Si O O O O Si O Si O O Si O O O O O O Si O O O O Si O O O Si Si Si O O Si O O Si O Si O O Si Si O O Si O Si Si O Si Si O O O O O O O O O O O Si O O Si Si O O Hf Hf O O O Hf Hf O O O O Hf Hf O Hf O Hf Hf O O O O O O O Hf Hf O O O O O O O O O Hf Hf O O O Hf Hf O O Hf O Hf O O O O Hf O Hf Hf O Hf Hf O O O O O Hf O Hf O O O Sr Ga Ga O Sr O Sr O Sr O O O Sr O O O Sr", "tags": "00001100111011010101000000110000100001011011001110101111010001100100101011122122111212212221211121221111211112211212122221222111222112221212122111111111111111111", "positions_angstrom": [[2.664, 7.051, 7.623], [5.564, 3.476, 8.095], [6.219, 0.589, 7.125], [2.446, 10.055, 9.035], [5.504, 4.042, 11.883], [5.756, 10.293, 10.387], [6.163, 3.412, 6.594], [1.375, 8.033, 5.59], [5.154, 8.174, 11.957], [6.82, 6.816, 10.24], [9.154, 7.935, 11.824], [8.824, 4.387, 7.412], [5.138, 5.622, 11.899], [7.966, 2.532, 12.161], [7.292, 1.156, 8.237], [0.677, 6.251, 11.953], [5.41, 6.345, 6.101], [4.11, 7.072, 9.969], [6.736, 7.254, 5.791], [0.266, 0.361, 10.192], [0.376, 8.959, 7.842], [8.032, 5.595, 8.092], [9.531, 3.603, 8.652], [0.558, 3.048, 8.674], [3.46, 4.846, 8.673], [6.916, 9.828, 6.39], [7.181, 9.558, 12.566], [7.211, 1.679, 10.998], [0.179, 8.973, 6.244], [4.008, 6.889, 5.407], [3.392, 2.081, 8.695], [5.607, 4.732, 5.777], [0.39, 1.69, 11.193], [7.649, 8.38, 6.582], [3.836, 6.4, 8.55], [9.908, 4.815, 6.272], [5.872, 1.86, 6.128], [8.612, 9.435, 11.817], [5.21, 6.528, 7.699], [0.87, 8.363, 10.345], [9.965, 9.716, 14.28], [7.77, 8.082, 8.192], [5.382, 6.913, 10.973], [9.502, 6.615, 9.769], [9.162, 8.438, 5.944], [3.307, 0.58, 8.072], [8.028, 6.799, 9.135], [9.523, 2.536, 11.648], [7.233, 4.971, 18.467], [0.934, 4.253, 6.166], [4.132, 6.932, 15.166], [4.21, 3.451, 8.958], [7.167, 0.548, 9.85], [7.157, 3.961, 11.924], [0.889, 9.604, 9.301], [5.68, 9.722, 11.959], [0.987, 2.714, 5.544], [4.752, 3.431, 10.499], [1.383, 4.032, 7.696], [1.86, 5.415, 5.533], [4.829, 0.07, 7.821], [1.082, 2.84, 10.173], [8.334, 9.98, 10.285], [2.594, 0.757, 6.617], [7.766, 3.491, 6.613], [10.24, 0.543, 15.125], [0.278, 0.039, 5.737], [2.464, 6.873, 6.003], [4.815, 0.038, 13.003], [0.528, 1.597, 7.926], [10.382, 7.228, 10.996], [1.073, 1.298, 6.396], [7.504, 3.093, 16.525], [0.787, 6.073, 15.225], [9.44, 5.408, 19.181], [2.524, 8.756, 23.173], [1.054, 8.759, 21.779], [5.019, 3.347, 19.933], [9.025, 8.767, 21.572], [2.526, 1.754, 23.172], [9.335, 8.708, 19.379], [2.684, 10.48, 18.898], [7.136, 2.016, 18.88], [1.379, 0.007, 23.593], [9.675, 10.236, 12.733], [2.525, 5.252, 23.17], [10.442, 3.505, 22.057], [0.969, 5.163, 18.306], [7.779, 5.258, 23.157], [3.823, 7.005, 23.542], [5.188, 7.006, 22.067], [3.593, 1.74, 19.495], [3.822, 0.005, 23.548], [8.546, 5.971, 14.657], [5.274, 8.801, 17.985], [5.022, 7.174, 20.046], [9.025, 1.756, 21.575], [10.307, 0.0, 19.914], [1.057, 5.255, 21.774], [5.186, 0.006, 22.069], [2.796, 5.291, 19.37], [10.051, 8.471, 17.482], [5.042, 0.091, 19.965], [2.544, 7.307, 19.167], [3.771, 8.76, 21.587], [1.368, 1.534, 12.405], [10.372, 6.986, 19.991], [2.417, 3.285, 19.435], [7.949, 7.23, 19.31], [6.3, 8.758, 21.773], [5.189, 3.505, 22.066], [8.996, 1.977, 15.831], [9.766, 3.494, 19.821], [6.303, 1.754, 21.78], [10.203, 3.511, 15.642], [10.444, 7.007, 22.055], [3.758, 8.81, 19.474], [9.076, 7.01, 23.525], [6.632, 0.004, 23.591], [7.778, 8.758, 23.158], [9.028, 5.258, 21.572], [6.207, 6.854, 18.504], [1.378, 3.506, 23.593], [9.074, 0.009, 23.535], [3.775, 1.753, 21.586], [2.699, 4.197, 16.097], [9.807, 7.306, 15.786], [6.748, 6.9, 16.571], [7.78, 1.755, 23.163], [10.44, 0.009, 22.06], [3.823, 3.502, 23.542], [6.256, 0.198, 18.137], [9.016, 1.601, 19.433], [6.303, 5.258, 21.772], [6.633, 3.51, 23.588], [1.381, 7.004, 23.588], [6.843, 0.319, 16.24], [9.073, 3.508, 23.528], [7.598, 5.141, 16.167], [3.774, 5.252, 21.586], [5.891, 3.484, 18.147], [1.056, 1.758, 21.778], [6.634, 7.008, 23.586], [9.761, 1.504, 17.595], [2.37, 7.187, 13.666], [0.986, 4.652, 16.491], [4.054, 5.413, 16.12], [4.812, 3.19, 13.014], [5.576, 2.093, 15.01], [7.953, 2.226, 13.745], [10.127, 4.614, 13.421], [8.719, 8.806, 14.818], [1.001, 10.365, 17.212], [7.917, 10.116, 19.046], [5.586, 4.365, 16.088], [9.278, 5.792, 17.168], [6.184, 8.642, 15.108], [4.427, 5.371, 18.129], [0.687, 8.685, 14.618], [4.758, 1.763, 17.72], [3.529, 1.575, 11.701]]}, "structure_after_r2SCAN": {"cell_angstrom": [10.5, 10.5, 29.0], "elements": "O O Si O Si O Si O O O O Si O Si O O Si O O O O O O Si O O O O Si O O O Si Si Si O O Si O O Si O Si O O Si Si O O Si O Si Si O Si Si O O O O O O O O O O O Si O O Si Si O O Hf Hf O O O Hf Hf O O O O Hf Hf O Hf O Hf Hf O O O O O O O Hf Hf O O O O O O O O O Hf Hf O O O Hf Hf O O Hf O Hf O O O O Hf O Hf Hf O Hf Hf O O O O O Hf O Hf O O O Sr Ga Ga O Sr O Sr O Sr O O O Sr O O O Sr", "tags": "00001100111011010101000000110000100001011011001110101111010001100100101011122122111212212221211121221111211112211212122221222111222112221212122111111111111111111", "positions_angstrom": [[2.664, 7.051, 7.623], [5.564, 3.476, 8.095], [6.219, 0.589, 7.125], [2.446, 10.055, 9.035], [5.549, 4.06, 11.829], [5.756, 10.34, 10.367], [6.163, 3.412, 6.594], [1.375, 8.033, 5.59], [5.153, 8.194, 11.913], [6.834, 6.82, 10.23], [9.196, 7.964, 11.81], [8.824, 4.387, 7.412], [5.145, 5.63, 11.867], [8.033, 2.612, 12.069], [7.292, 1.156, 8.237], [0.797, 6.304, 11.841], [5.41, 6.345, 6.101], [4.117, 7.082, 9.955], [6.736, 7.254, 5.791], [0.249, 0.406, 10.142], [0.376, 8.959, 7.842], [8.032, 5.595, 8.092], [9.531, 3.603, 8.652], [0.558, 3.048, 8.674], [3.46, 4.846, 8.673], [6.916, 9.828, 6.39], [7.182, 9.566, 12.509], [7.281, 1.681, 10.969], [0.179, 8.973, 6.244], [4.008, 6.889, 5.407], [3.392, 2.081, 8.695], [5.607, 4.732, 5.777], [0.408, 1.712, 11.166], [7.649, 8.38, 6.582], [3.836, 6.4, 8.55], [9.908, 4.815, 6.272], [5.872, 1.86, 6.128], [8.617, 9.451, 11.769], [5.21, 6.528, 7.699], [0.881, 8.424, 10.331], [10.032, 9.848, 14.136], [7.77, 8.082, 8.192], [5.394, 6.925, 10.956], [9.527, 6.65, 9.744], [9.162, 8.438, 5.944], [3.307, 0.58, 8.072], [8.043, 6.804, 9.136], [9.576, 2.627, 11.529], [7.392, 5.133, 18.279], [0.934, 4.253, 6.166], [4.231, 7.139, 15.075], [4.21, 3.451, 8.958], [7.185, 0.55, 9.838], [7.19, 4.008, 11.774], [0.881, 9.644, 9.287], [5.68, 9.738, 11.926], [0.987, 2.714, 5.544], [4.762, 3.431, 10.48], [1.383, 4.032, 7.696], [1.86, 5.415, 5.533], [4.829, 0.07, 7.821], [1.144, 2.848, 10.145], [8.327, 9.946, 10.219], [2.594, 0.757, 6.617], [7.766, 3.491, 6.613], [10.324, 0.673, 14.966], [0.278, 0.039, 5.737], [2.464, 6.873, 6.003], [4.801, 0.034, 12.965], [0.528, 1.597, 7.926], [10.417, 7.273, 10.965], [1.073, 1.298, 6.396], [7.664, 3.24, 16.331], [0.947, 6.245, 15.07], [9.595, 5.573, 18.994], [2.653, 8.928, 22.974], [1.183, 8.931, 21.581], [5.137, 3.538, 19.751], [9.154, 8.939, 21.374], [2.655, 1.926, 22.974], [9.47, 8.87, 19.199], [2.838, 10.645, 18.692], [7.272, 2.191, 18.705], [1.508, 0.179, 23.395], [9.668, 10.353, 12.59], [2.654, 5.424, 22.972], [10.571, 3.677, 21.859], [1.139, 5.346, 18.139], [7.908, 5.43, 22.958], [3.952, 7.177, 23.344], [5.317, 7.178, 21.868], [3.708, 1.917, 19.307], [3.951, 0.177, 23.349], [8.715, 6.059, 14.462], [5.424, 8.941, 17.816], [5.146, 7.32, 19.849], [9.154, 1.928, 21.376], [10.452, 0.164, 19.704], [1.186, 5.427, 21.576], [5.315, 0.178, 21.871], [2.973, 5.464, 19.246], [10.172, 8.626, 17.288], [5.162, 0.258, 19.771], [2.68, 7.464, 18.963], [3.9, 8.932, 21.388], [1.371, 1.552, 12.384], [10.512, 7.162, 19.792], [2.548, 3.464, 19.234], [8.085, 7.398, 19.118], [6.43, 8.93, 21.575], [5.318, 3.677, 21.868], [9.205, 2.192, 15.672], [9.899, 3.658, 19.624], [6.432, 1.926, 21.582], [10.462, 3.656, 15.48], [10.573, 7.179, 21.857], [3.887, 8.959, 19.284], [9.205, 7.182, 23.326], [6.762, 0.176, 23.393], [7.907, 8.93, 22.96], [9.158, 5.43, 21.373], [6.353, 7.019, 18.322], [1.507, 3.678, 23.395], [9.203, 0.181, 23.337], [3.904, 1.925, 21.388], [2.874, 4.358, 15.838], [9.93, 7.44, 15.618], [6.928, 7.055, 16.389], [7.909, 1.927, 22.964], [10.569, 0.181, 21.861], [3.952, 3.674, 23.344], [6.376, 0.361, 18.01], [9.148, 1.766, 19.259], [6.432, 5.43, 21.574], [6.762, 3.682, 23.389], [1.51, 7.176, 23.39], [6.84, 0.427, 16.094], [9.202, 3.68, 23.33], [7.739, 5.287, 15.986], [3.904, 5.424, 21.388], [6.037, 3.66, 17.997], [1.186, 1.93, 21.579], [6.764, 7.18, 23.388], [9.913, 1.694, 17.426], [2.491, 7.371, 13.558], [1.197, 4.84, 16.347], [4.207, 5.586, 15.974], [4.894, 3.194, 12.963], [5.67, 2.234, 15.001], [8.07, 2.362, 13.648], [10.32, 4.695, 13.309], [8.802, 8.935, 14.68], [1.106, 10.53, 17.075], [8.066, 10.294, 18.854], [5.739, 4.543, 15.915], [9.434, 5.923, 16.974], [6.221, 8.796, 15.043], [4.573, 5.531, 17.951], [0.773, 8.835, 14.397], [4.887, 1.958, 17.545], [3.545, 1.619, 11.744]]}, "run_times": ["melt and quench of 2 cells with the learned potential PET-MAD, 64 runs (161 atoms): 2,079 to 7,228 s each on 4 vCPUs (AMD EPYC, Intel Xeon).", "r²SCAN relaxation, 128 runs (161 atoms): 100 to 903 s each on 16 vCPUs (AMD EPYC, Intel Xeon).", "HSE06 single point, 4 runs (161 atoms): 386 to 603 s each on 16 vCPUs (AMD EPYC)."]}